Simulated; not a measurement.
{"material": "amorphous SiO₂/largely crystalline HfO₂ with an oxide layer of Ho", "family": "dipole layers between amorphous silica and largely crystalline hafnia", "design": {"dopant": "Ho", "codopant": null, "share": 50}, "added_cations_1e14_per_cm2": {"Ho": 7.26}, "method": "Learned potentials made this structure. NEP89 quenched the two films, and PET-MAD relaxed them, and then, with every mass set to 25 u, melted the middle of the stack at 5000 K, held it at 3200 K for 4.5 ps, cooled it to 1400 K in 9 ps and then to 100 K, and relaxed it. r²SCAN in our DFT code at 500 eV (PAW, Γ point, dipole correction) then relaxed it for up to 12 steps, towards 0.12 eV/Å. Atoms tagged 0 stayed where the potentials put them, and those tagged 2 moved as one body. The undoped stacks' and crystalline oxides' values were calculated beforehand in our DFT code, with the same PAW files. A threshold shift is the vacuum step of a blank, which is the same stack with a layer of HfO₂, less this stack's. The learned potential is poor for open 4f shells, so it melted Y in place of Ho, and only the DFT relaxation tells the two apart. There Ho is trivalent, with its 4f electrons held in the core, so their levels are left out of the gap.", "check_against_measurements": "This method missed its check: for six elements, differences between mean shifts were 0.32 V off, where 0.25 was allowed and predicting no change gives 0.44. That supports a large change's direction, and not its size. The other quantities are unchecked. No measured shift was compared for Ho.", "limits": "There is no silicon channel, gate metal or fixed charge, and the layer was put at the interface by hand. The potentials have no explicit long-range electrostatics. PET-MAD's energies favour large dipoles more than r²SCAN's do, so it probably exaggerates differences between layers. The slab's free faces can set its gap. The melt's height is fixed by an assumed volume for each oxide, which the added thickness mostly repeats.", "note": "This is one small glass. Its step scatters from glass to glass by 0.6 to 1.2 V, depending on the layer, so only the mean of many is a prediction. A state's shares are as our DFT code divides it among the atoms, and another division would give other shares.", "caution": "Some of these results are doubtful; see the notes after them.", "zero_of_the_shifts": "The blank only adds HfO₂ to HfO₂, which should shift nothing, yet its vacuum step lies 0.26 ± 0.05 V from that of the stack with no layer, for an unknown cause. So the zero of these shifts is unsure by about that much, and those from the blank were mostly more negative than the measured ones.", "threshold_shift_of_all_cells_V": {"mean": -0.288, "standard_error": 0.065, "cells": 128, "mean_from_the_stack_with_no_layer": -0.023}, "r2SCAN": {"vacuum_step_hafnia_less_silica_eV": -0.792, "slab_gap_eV": 4.189, "highest_filled_state_shares": {"O": 0.96, "Si": 0.01, "Hf": 0.02, "Ho": 0.01}, "lowest_empty_state_shares": {"O": 0.4, "Si": 0.0, "Hf": 0.59, "Ho": 0.0}, "threshold_shift_V": 0.058, "largest_force_left_eV_per_angstrom": 0.117, "dopants": {"Ho": {"effective_coordination_number": 5.38, "oxygen_bond_angstrom": 2.251, "share_of_its_oxygens_on_Si": 0.53, "share_of_its_oxygens_on_Hf": 0.43}}, "Si_O_Si_bridges": 40, "oxygens_on_one_Si": 16, "O_O_bonds": 0}, "structure_from_the_learned_potentials": {"cell_angstrom": [10.5, 10.5, 29.0], "elements": "O O Si O O O O O O O Si O O O Si Si O O Si Si O O Si Si O O Si O Si Si O Si Si Si Si Si O Si Si O Si O Si O O O O O Si O O O O O O Si O O O O O O O Si O O Si O O O O O O Hf Hf Hf O O O Hf O O O O O Hf O O O Hf Hf Hf O O O Hf O O O O O Hf O O O O O O O Hf O O O O Hf O Hf O O Hf Hf O O O Hf O O O O O Hf O Hf Hf Hf Hf O Hf O O O Hf O Hf O O Ho Ho O Ho O O Ho O Ho Ho O O O Ho O O O Ho", "tags": "10100010110100101111011010000011100011111111101011110000100000100001011122112221211122111112122221211212212122121111121221112222222111121112222111111111111111111111", "positions_angstrom": [[8.601, 8.899, 10.066], [10.096, 2.97, 6.131], [0.772, 7.915, 12.623], [10.276, 7.886, 8.254], [8.275, 9.634, 7.611], [0.673, 5.413, 7.372], [8.374, 4.885, 10.399], [6.567, 9.819, 5.466], [1.124, 6.281, 9.81], [1.504, 8.53, 13.951], [7.968, 6.648, 6.48], [7.719, 5.556, 13.164], [10.433, 0.871, 7.675], [6.603, 4.826, 8.472], [7.067, 6.829, 12.363], [10.237, 1.318, 6.121], [10.369, 7.202, 15.899], [3.444, 1.736, 14.147], [7.998, 1.747, 12.115], [1.674, 5.056, 10.74], [8.426, 7.992, 5.624], [3.827, 2.537, 11.279], [0.258, 5.942, 16.762], [3.906, 7.888, 8.03], [2.069, 7.986, 11.538], [9.047, 0.356, 5.496], [1.273, 0.52, 8.506], [5.052, 3.951, 6.65], [8.095, 9.594, 5.998], [8.754, 8.41, 8.562], [5.794, 4.146, 10.759], [2.554, 9.184, 10.448], [3.165, 2.695, 9.776], [2.573, 0.771, 5.966], [4.541, 2.48, 7.101], [5.128, 10.182, 6.131], [3.036, 10.34, 11.407], [4.281, 0.588, 14.98], [8.801, 9.227, 11.63], [8.019, 8.116, 12.46], [6.819, 5.148, 10.052], [5.766, 7.116, 13.267], [5.293, 3.06, 11.827], [2.596, 4.199, 9.698], [2.472, 5.304, 12.106], [2.347, 10.496, 7.402], [8.374, 2.342, 13.587], [4.578, 6.407, 7.881], [9.464, 3.731, 10.154], [0.286, 4.146, 11.022], [6.612, 6.584, 10.798], [8.886, 2.408, 10.9], [7.896, 7.128, 8.049], [5.435, 1.147, 6.813], [3.135, 2.264, 6.305], [9.962, 4.317, 7.093], [10.327, 4.563, 16.012], [4.354, 2.448, 8.708], [2.32, 7.533, 7.791], [6.473, 6.124, 6.123], [8.878, 5.3, 6.37], [1.109, 0.936, 5.286], [3.784, 8.545, 9.537], [0.96, 6.769, 8.266], [9.624, 3.639, 8.54], [4.681, 8.892, 7.016], [5.628, 5.337, 7.273], [1.873, 1.768, 9.376], [3.78, 10.468, 5.207], [10.357, 9.177, 12.094], [8.281, 0.172, 12.032], [1.276, 9.76, 9.556], [5.666, 5.719, 21.782], [6.921, 2.217, 23.364], [7.509, 1.8, 15.498], [5.903, 2.251, 19.643], [8.39, 5.722, 21.969], [5.667, 2.218, 21.782], [5.629, 0.469, 23.739], [3.206, 7.472, 18.487], [5.628, 7.474, 23.738], [1.957, 2.07, 18.046], [3.908, 9.722, 14.152], [7.121, 6.011, 17.943], [0.374, 3.97, 23.73], [9.506, 7.47, 22.257], [3.627, 0.457, 16.432], [9.723, 7.466, 20.133], [6.988, 3.956, 19.584], [3.294, 0.435, 18.369], [8.484, 0.446, 18.287], [6.923, 9.216, 23.364], [9.79, 9.164, 18.114], [3.142, 2.22, 21.978], [5.67, 9.215, 21.78], [9.504, 3.97, 22.256], [0.375, 0.469, 23.731], [7.271, 9.187, 18.124], [8.391, 9.219, 21.97], [4.523, 3.997, 20.123], [8.784, 0.419, 16.194], [4.254, 7.472, 22.268], [1.906, 9.123, 17.874], [8.071, 7.468, 23.787], [2.816, 3.97, 23.79], [4.458, 7.402, 20.126], [5.628, 3.972, 23.739], [1.798, 4.068, 19.546], [8.069, 3.97, 23.782], [1.666, 9.219, 23.364], [9.828, 3.997, 20.103], [0.374, 7.47, 23.731], [7.212, 1.975, 17.664], [9.857, 2.214, 17.998], [5.801, 5.683, 19.613], [4.498, 2.25, 18.22], [0.594, 2.216, 19.612], [0.417, 5.714, 21.774], [4.294, 5.719, 18.134], [1.668, 5.718, 23.362], [6.923, 5.72, 23.363], [1.773, 0.391, 19.838], [4.519, 0.448, 20.098], [0.914, 0.558, 15.117], [9.504, 0.471, 22.258], [3.139, 9.222, 21.978], [2.815, 0.47, 23.793], [3.14, 5.721, 21.976], [0.414, 2.218, 21.776], [8.07, 0.468, 23.785], [4.255, 0.471, 22.269], [9.752, 0.48, 20.033], [8.318, 7.524, 18.588], [0.645, 9.222, 19.655], [5.881, 9.264, 19.682], [4.256, 3.972, 22.267], [1.773, 7.431, 19.886], [3.268, 3.857, 18.127], [9.736, 5.893, 18.106], [0.416, 9.215, 21.776], [8.387, 2.219, 21.97], [1.668, 2.219, 23.362], [2.814, 7.47, 23.791], [0.571, 5.667, 19.722], [7.444, 3.834, 15.752], [6.404, 1.891, 11.85], [0.383, 9.295, 16.109], [0.944, 2.484, 16.053], [0.927, 3.254, 13.916], [2.979, 4.021, 13.944], [5.159, 3.776, 13.274], [5.86, 0.945, 15.022], [6.018, 5.248, 14.643], [4.435, 9.099, 18.264], [3.665, 7.629, 13.443], [8.317, 4.025, 17.855], [1.651, 6.024, 17.65], [6.974, 7.472, 20.038], [0.062, 6.518, 12.826], [9.812, 4.644, 13.625], [2.773, 3.757, 16.209], [7.034, 0.533, 19.807], [3.917, 5.927, 14.701], [2.033, 0.334, 13.268]]}, "structure_after_r2SCAN": {"cell_angstrom": [10.5, 10.5, 29.0], "elements": "O O Si O O O O O O O Si O O O Si Si O O Si Si O O Si Si O O Si O Si Si O Si Si Si Si Si O Si Si O Si O Si O O O O O Si O O O O O O Si O O O O O O O Si O O Si O O O O O O Hf Hf Hf O O O Hf O O O O O Hf O O O Hf Hf Hf O O O Hf O O O O O Hf O O O O O O O Hf O O O O Hf O Hf O O Hf Hf O O O Hf O O O O O Hf O Hf Hf Hf Hf O Hf O O O Hf O Hf O O Ho Ho O Ho O O Ho O Ho Ho O O O Ho O O O Ho", "tags": "10100010110100101111011010000011100011111111101011110000100000100001011122112221211122111112122221211212212122121111121221112222222111121112222111111111111111111111", "positions_angstrom": [[8.552, 8.832, 10.074], [10.096, 2.97, 6.131], [0.591, 7.843, 12.503], [10.276, 7.886, 8.254], [8.275, 9.634, 7.611], [0.673, 5.413, 7.372], [8.244, 4.594, 10.524], [6.567, 9.819, 5.466], [1.128, 6.323, 9.809], [1.233, 8.24, 13.938], [7.968, 6.648, 6.48], [7.576, 5.533, 13.155], [10.433, 0.871, 7.675], [6.603, 4.826, 8.472], [6.945, 6.803, 12.355], [10.237, 1.318, 6.121], [9.49, 7.136, 15.563], [3.202, 1.504, 13.823], [7.949, 1.703, 11.932], [1.639, 5.07, 10.697], [8.426, 7.992, 5.624], [3.771, 2.591, 11.255], [-0.35, 5.865, 16.259], [3.906, 7.888, 8.03], [1.96, 8.156, 11.539], [9.047, 0.356, 5.496], [1.273, 0.52, 8.506], [5.052, 3.951, 6.65], [8.095, 9.594, 5.998], [8.754, 8.41, 8.562], [5.57, 4.35, 10.768], [2.536, 9.247, 10.376], [3.136, 2.702, 9.75], [2.573, 0.771, 5.966], [4.541, 2.48, 7.101], [5.128, 10.182, 6.131], [2.98, 10.508, 11.189], [4.065, 0.339, 14.586], [8.639, 9.182, 11.638], [7.856, 8.123, 12.532], [6.773, 5.127, 10.062], [5.551, 7.001, 13.124], [5.246, 3.118, 11.753], [2.563, 4.213, 9.666], [2.419, 5.386, 12.068], [2.347, 10.496, 7.402], [8.278, 2.311, 13.399], [4.578, 6.407, 7.881], [9.455, 3.61, 10.123], [0.253, 4.149, 10.945], [6.734, 6.602, 10.731], [9.048, 2.2, 10.81], [7.896, 7.128, 8.049], [5.435, 1.147, 6.813], [3.135, 2.264, 6.305], [9.962, 4.317, 7.093], [9.967, 4.512, 15.406], [4.354, 2.448, 8.708], [2.32, 7.533, 7.791], [6.473, 6.124, 6.123], [8.878, 5.3, 6.37], [1.109, 0.936, 5.286], [3.766, 8.532, 9.534], [0.96, 6.769, 8.266], [9.624, 3.639, 8.54], [4.681, 8.892, 7.016], [5.628, 5.337, 7.273], [1.836, 1.806, 9.323], [3.78, 10.468, 5.207], [10.198, 9.185, 12.118], [8.036, 0.112, 11.951], [1.212, 9.74, 9.505], [5.111, 5.485, 21.283], [6.366, 1.983, 22.864], [7.197, 1.633, 15.158], [5.41, 1.971, 19.176], [7.834, 5.487, 21.469], [5.112, 1.984, 21.282], [5.074, 0.234, 23.239], [2.655, 7.248, 17.978], [5.072, 7.24, 23.238], [1.492, 1.832, 17.572], [3.666, 9.469, 13.785], [6.556, 5.772, 17.361], [-0.181, 3.736, 23.23], [8.95, 7.235, 21.757], [3.409, 0.193, 16.029], [9.17, 7.205, 19.617], [6.42, 3.741, 19.166], [2.791, 0.187, 17.876], [7.963, 0.156, 17.881], [6.368, 8.982, 22.864], [9.27, 8.942, 17.697], [2.586, 1.986, 21.478], [5.114, 8.98, 21.281], [8.948, 3.735, 21.756], [-0.18, 0.235, 23.231], [6.743, 8.952, 17.623], [7.836, 8.984, 21.47], [3.964, 3.759, 19.635], [8.409, 0.176, 15.806], [3.698, 7.238, 21.768], [1.385, 8.978, 17.399], [7.515, 7.234, 23.287], [2.26, 3.736, 23.29], [3.926, 7.171, 19.64], [5.072, 3.738, 23.239], [1.232, 3.888, 19.008], [7.513, 3.735, 23.283], [1.111, 8.984, 22.864], [9.27, 3.778, 19.607], [-0.182, 7.235, 23.231], [6.747, 1.713, 17.301], [9.396, 2.059, 17.487], [5.245, 5.463, 19.117], [4.039, 2.005, 17.754], [0.091, 2.002, 19.11], [-0.138, 5.479, 21.274], [3.722, 5.489, 17.691], [1.112, 5.483, 22.863], [6.367, 5.485, 22.864], [1.24, 0.186, 19.385], [3.99, 0.197, 19.596], [0.55, 0.423, 14.752], [8.949, 0.236, 21.758], [2.584, 8.988, 21.478], [2.26, 0.236, 23.293], [2.584, 5.487, 21.477], [-0.141, 1.983, 21.276], [7.515, 0.234, 23.286], [3.7, 0.236, 21.77], [9.222, 0.29, 19.549], [7.795, 7.276, 18.03], [0.146, 9.014, 19.188], [5.344, 8.987, 19.191], [3.7, 3.738, 21.767], [1.251, 7.222, 19.418], [2.802, 3.584, 17.737], [9.192, 5.594, 17.619], [-0.139, 8.981, 21.276], [7.832, 1.984, 21.47], [1.113, 1.985, 22.862], [2.258, 7.236, 23.292], [0.026, 5.486, 19.233], [7.092, 3.595, 15.533], [6.43, 2.046, 11.51], [-0.189, 9.179, 15.69], [0.485, 2.38, 15.578], [0.774, 3.151, 13.524], [2.853, 3.77, 13.742], [5.122, 3.629, 13.268], [5.638, 0.696, 14.564], [5.885, 5.203, 14.648], [3.916, 8.82, 17.779], [3.439, 7.29, 13.31], [7.851, 3.753, 17.592], [1.056, 6.041, 17.084], [6.458, 7.202, 19.494], [-0.138, 6.457, 12.43], [9.647, 4.537, 13.182], [2.33, 3.559, 15.832], [6.509, 0.236, 19.388], [3.763, 5.675, 14.606], [1.808, 0.052, 13.037]]}, "notes_on_the_results": {"known_limit": "Where our DFT code holds a lanthanide's 4f shell in the core, it uses pslibrary's PAW files with an added f projector. That projector was set by agreement with VASP, so a repeat in VASP isn't wholly independent. "}, "run_times": ["melt and quench of 2 cells with the learned potential PET-MAD, 64 runs (164 atoms): 2,412 to 5,199 s each on 4 vCPUs (AMD EPYC, Intel Xeon).", "r²SCAN relaxation in our DFT code, 128 runs (164 atoms): 117 to 1,041 s each on 16 vCPUs (AMD EPYC, Intel Xeon).", "HSE06 single point in our DFT code, 4 runs (164 atoms): 493 to 879 s each on 16 vCPUs (AMD EPYC, Intel Xeon)."]}